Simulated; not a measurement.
{"formula": "NiO2", "space_group": "R-3m", "property": "one free layer's structure and bands, and the energy to peel it off the crystal", "method": {"name": "r²SCAN+U+rVV10 (U = 2.4 eV on Ni), with HSE06 for the gap that is marked so", "program": "dft", "known_error": "Layers with moments or a Hubbard U are all but untested against measurement, and in our tests of r²SCAN+rVV10 on others its exfoliation energies lay within the wide scatter of measurements for three crystals and 35% under the one measurement for a fourth, the gaps of 11 monolayers were on average a fifth narrower than tunnelling spectra give on a substrate (which itself narrows them), and the ionisation energies of three dichalcogenides were within 0.15 eV of the usual values on a substrate, so that with the narrow gaps their affinities came out 0.4 to 0.6 eV too large, while wide-gap BN's ionisation energy was 1.5 eV too small. Those tests were all without HSE06."}, "notes": ["The layer's gap and levels depend on the Hubbard U, and on the program: in our tests on three such layers, two programs' gaps differed by 0.03 to 0.5 eV.", "The layer's values leave out spin–orbit coupling.", "The shortest contact between the crystal's layers is O–O.", "The layer was relaxed with about 14 Å of vacuum between its images, keeping its symmetry, and wasn't tested for distortions or unstable vibrations. Its cell is converged to about 0.3% by its stress, with any steps made between relaxations in fixed cells.", "The space group and the ground state are the bulk crystal's, as are the sizes of the errors in the later notes, though their warnings about the method hold for the layer too.", "The remaining notes are on the crystal's structure and ground state.", "In a compound of low-spin Fe, Co or Ni without moments, the gap in r²SCAN+U+rVV10 can be too wide as well as too narrow."], "caution": "Some of these results are doubtful; see the notes after them.", "structure": {"free_layer": {"layer_group_in_its_standard_setting": "p-3m1", "cell": {"a": 2.764, "b": 2.764, "gamma": 120.0}, "columns": ["element", "x", "y", "height_Å"], "atoms": [["Ni", 0.0, 0.0, 0.0], ["O", 0.6667, 0.3333, -0.947], ["O", 0.3333, 0.6667, 0.947]], "relaxed_in": "r²SCAN+U+rVV10 (U = 2.4 eV on Ni)"}, "bulk_crystal": {"cell": {"a": 2.764, "c": 14.424}, "sites": [["Ni", "3a", 0, 0, 0], ["O", "6c", 0, 0, 0.399]], "relaxed_in": "r²SCAN+U+rVV10 (U = 2.4 eV on Ni)", "starting_structure": "a calculated one from the Alexandria database"}}, "values": {"exfoliation_energy_meV_per_Å2": 14.6, "exfoliation_energy_meV_per_atom": 32, "exfoliation_energy_from_a_better_stacking_meV_per_Å2": 22.3, "layer_band_gap_eV": 2.19, "layer_gap_is_direct": false, "layer_least_direct_gap_eV": 2.3, "layer_valence_top_at": "a point 0.5 of the way from Γ to K", "layer_conduction_bottom_at": "a point 0.5 of the way from Γ to M", "layer_band_gap_hse06_eV": 3.24, "layer_ionisation_energy_eV": 9.14, "layer_electron_affinity_eV": 6.96, "layer_magnetic_order": "none", "layer_thickness_between_outermost_nuclei_Å": 1.89, "layer_strain_when_freed_percent": 0.0, "layer_spacing_in_the_crystal_Å": 4.81, "shortest_contact_between_layers_Å": 2.91}, "ground_state": {"method": "r²SCAN+U+rVV10", "program": "dft", "energy_above_hull_meV_per_atom": 173, "magnetic_order": "none"}, "notes_on_the_results": {"notes": ["By an estimate from runs of rigid layers, the crystal would gain 7.7 meV/Å² by sliding its layers to another stacking.", "Where the edges lie is less sure than the gap, since other valleys may come close.", "In HSE06, by the DFT code, at the same positions and without spin–orbit coupling, the layer's gap is 3.24 eV, direct or nearly so. If this gap lies between the filled and the empty d levels of Ni, HSE06 may overstate it, since in pyrite it sets such levels over 1 eV farther apart than GW does (Zhang and Jiang, 2021, Front. Chem. 9, 747972). The crystal's gap in HSE06 is 2.70 eV.", "The remaining notes are on the crystal's structure and ground state.", "Another structure of this formula, one from the Materials Project in space group R-3m too but with its atoms arranged differently, lies 17 meV per atom below the crystal."]}, "run_times": {"this_property": ["r²SCAN+U+rVV10 single point, 25 runs (3 atoms): from 4 s to 8 s (both of those: 384 k-points) on 4 vCPUs (AMD EPYC), summing to 2.5 min.", "r²SCAN+U+rVV10 relaxation in a fixed cell, 2 runs (3 atoms, 64 k-points, cell with vacuum): 6 s (4 steps) and 7 s (2 steps) on 4 vCPUs (AMD EPYC).", "r²SCAN+U+rVV10 single point with band energies, 3 runs (3 atoms, 64 k-points, cell with vacuum): from 5 s (bands at 43 k-points) to 9 s (bands at 77 k-points) on 4 vCPUs (AMD EPYC), summing to 20 s.", "HSE06 single point with band energies, 2 runs (3 atoms, bands at 3 k-points): 9 s (256 k-points) and 11 s (128 k-points, cell with vacuum) on 16 vCPUs (AMD EPYC).", "Together these used 17 vCPU-minutes."]}}